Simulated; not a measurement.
{"formula": "CaMgGe2", "space_group": "Pnma", "property": "optical response and colour of a metal", "method": {"name": "r²SCAN", "program": "dft", "known_error": "In our tests on 21 metals, its reflectance near 633 nm missed the measured one by 4 percentage points in the median, but by 19 to 28 in copper, TiN and AuAl₂, and in an earlier test by 38 in VN."}, "notes": ["The spectrum is that of independent particles, without local fields or spin–orbit coupling. The free electrons' damping isn't calculated, but taken as 0.1 eV. The transitions between bands are smeared by 0.1 eV, and their lifetimes, which would smooth peaks and dips, are left out.", "A reflectance is a flat surface's at normal incidence, and the colour is that of its mirror reflection in daylight. They and ε are means over polarisations. The film is free-standing and has that mean ε, and the sunlight is AM1.5G. The sphere is far smaller than the wavelength, and a value for a range is a mean over photon energy. The dip is the lowest clear local minimum from 390 to 750 nm, and its place is only rough.", "The lowest plasmon is taken as the first energy at which ε₁ rises through zero with an ε₂ under 2, or under 5 if that zero is sharp. The strongest peak of energy loss can lie far higher. Over 8 eV ε₁ often grazes zero, so the plasmon can be many eV wide, and another zero could have counted. Its energy hasn't been tested against measurement."], "structure": {"cell": {"a": 8.218, "b": 3.901, "c": 11.076}, "sites": [["Ca", "4c", 0.1175, 0.25, 0.1359], ["Mg", "4c", 0.4978, 0.25, 0.8882], ["Ge", "4c", 0.1771, 0.25, 0.8121], ["Ge", "4c", 0.242, 0.25, 0.4441]], "relaxed_in": "r²SCAN", "starting_structure": "a calculated one from the Alexandria database"}, "values": {"unscreened_plasma_energy_of_free_electrons_eV": 3.11, "least_unscreened_plasma_energy_over_polarisations_eV": 1.94, "polarisation_of_plasmon_and_onset": "along b", "lowest_plasmon_eV": 13.91, "interband_onset_eV": null, "reflectance_percent": {"450 nm": 48, "550 nm": 45, "633 nm": 41, "650 nm": 40}, "permittivity_at_633_nm": {"ε1": 10, "ε2": 13}, "dip_in_reflectance": {"wavelength_nm": 670, "reflectance_percent": 40}, "interband_ε2": {"0.5 eV": 21, "0.75 eV": 24, "1 eV": 17, "1.25 eV": 15, "1.5 eV": 15, "2 eV": 13, "3 eV": 19, "5 eV": 7.6}, "colour_CIELAB": {"L*": 73, "a*": -3, "b*": -4, "C*": 5}, "sunlight_absorbed_by_an_opaque_piece_percent": 53, "daylight_through_a_10_nm_film_percent": 27, "width_of_hyperbolic_range_eV": 0.0, "absorption_of_a_small_sphere_in_water_um2_per_um3": {"400 to 700 nm": 11, "700 to 1350 nm": 6.8}, "mean_interband_ε2_from_800_to_2500_nm": 19}, "ground_state": {"method": "r²SCAN", "program": "dft", "energy_above_hull_meV_per_atom": 72, "magnetic_order": "none"}, "notes_on_the_results": {"notes": ["The free electrons' plasma energy is 3.11 eV (1.9 along a, 4.0 along b and 3.0 along c). The plasmon is given for light polarised along b, where the crystal conducts best. That polarisation's ε₁ first rises through zero at 1.03 eV, but with an ε₂ of 12 that is too damped to count as a plasmon. The lowest zero that is sharp, or has little loss, is the plasmon at 13.91 eV.", "Up to 8 eV, the mean ε₂ of the transitions between bands has a local peak of 20 at 3.2 eV. For light polarised along b, the ε₂ of the transitions between bands is already over 1 at 0.3 eV, the lowest energy that is looked at, so no onset is given. A clear window, in which it stays under 1 just above the plasmon, is looked for only where the plasmon lies under 5 eV.", "At 633 nm, depending on the polarisation, it reflects 45% along a, 40% along b and 38% along c, a contrast of 8 points by the unrounded values.", "The absorption of a small sphere of it in water has no strong, clear peak between 0.5 and 5 eV, but rises to 65 μm² per μm³ by 5 eV. The sphere's plasmon needs ε₁ near −3.5 and a small ε₂.", "From 0.32 eV to 1.03 eV, ε₁ is negative for one polarisation and positive for another, and that is the widest of several such stretches. But to count as hyperbolic it has to be larger in size than ε₂ in both, and no such range is 0.05 eV wide. Within that stretch it comes nearest at 0.52 eV, where ε is 24 + 30i along a, −41 + 25i along b and −3.1 + 30i along c."]}, "run_times": {"this_property": ["r²SCAN single point with independent-particle optics (16 atoms, 168 k-points, 84-point k-mesh for the optics, 218 bands, k·p interpolation between the k-points): 4.7 min on 4 vCPUs (Intel Xeon)."]}}